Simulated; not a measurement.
{"formula": "MgSn(PO4)2", "space_group": "C2/m", "property": "spin–orbit splittings at the band edges", "method": {"name": "r²SCAN with spin–orbit coupling", "program": "dft", "known_error": "In our tests on 11 semiconductors with no atom heavier than tellurium, r²SCAN's split-off energies were typically 5% under the measured ones (in Carrier and Wei, arXiv:cond-mat/0403409), while its gaps are usually too narrow, and its spin splittings have had only one test against measurement (Sakano et al., arXiv:1205.3005)."}, "notes": ["The bands, and so the gap, were made self-consistent with spin–orbit coupling, with no atom moved.", "The crystal has an inversion, which with time reversal keeps every level twofold, so no band's spins are split.", "Coordinates of k are in the reciprocal axes of the conventional cell.", "The remaining notes are on the crystal's structure and ground state.", "The gap in r²SCAN is typically 20 to 30% too narrow, by our tests."], "values": {"r²SCAN_gap_without_the_coupling_eV": 3.78, "r²SCAN_gap_with_the_coupling_eV": 3.79, "valence_top_at": "zone-boundary point k = (0, 0, 0.5)", "conduction_bottom_at": "Γ", "valence_spin_splitting_meV": 0, "valence_spin_splitting_coefficient_α_eV_Å": 0, "conduction_spin_splitting_meV": 0, "conduction_spin_splitting_coefficient_α_eV_Å": 0}, "structure": {"cell": {"a": 7.917, "b": 5.265, "c": 6.558, "beta": 91.28}, "sites": [["Mg", "2a", 0, 0, 0], ["Sn", "2c", 0, 0, 0.5], ["P", "4i", 0.3488, 0, 0.2544], ["O", "4i", 0.2432, 0, 0.0644], ["O", "4i", 0.2499, 0, 0.4537], ["O", "8j", 0.0347, 0.2584, 0.7385]], "relaxed_in": "r²SCAN", "starting_structure": "a calculated one, made by putting other elements into a structure from the Materials Project or the Crystallography Open Database and relaxing it with the learned potential PET-OMat"}, "ground_state": {"method": "r²SCAN", "program": "dft", "energy_above_hull_meV_per_atom": 11, "magnetic_order": "none"}, "notes_on_the_results": {"notes": ["Without the coupling, neither edge is a threefold level that lies clear of the other bands, so no split-off energy is given."]}, "run_times": {"this_property": ["r²SCAN+SOC single point with band energies (12 atoms, 75 k-points, with a search for the band edges over many further k-points): 11 s on 16 vCPUs (AMD EPYC)."]}}